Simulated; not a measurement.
{"formula": "Sr2MoO5", "space_group": "P1", "property": "piezoelectric response", "method": {"name": "r²SCAN, from the Berry phases and stresses of strained cells, the Born charges and the vibrations at Γ, at 0 K", "program": "dft", "known_error": "In our tests of r²SCAN on three crystals like wurtzite, d₃₃ was 2 to 20% from the measured one, and a soft crystal's coefficients, or those whose electrons' and atoms' parts largely cancel, can be much further off."}, "notes": ["The coefficients are the independent ones of one domain, in Voigt's notation, with x along a and y in the plane of a and b. e is for a held strain, and d for a free crystal. Both change sign in the inverted crystal.", "The remaining notes are on the crystal's structure and ground state.", "The gap in r²SCAN is typically 20 to 30% too narrow, by our tests."], "structure": {"cell": {"a": 4.094, "b": 11.025, "c": 11.653, "alpha": 90.01, "beta": 90.03, "gamma": 90.13}, "sites": [["Sr", "1a", 0, 0, 0], ["Sr", "1a", 0.0018, 0.4998, 0.9296], ["Sr", "1a", 0.0087, 0.0083, 0.6485], ["Sr", "1a", 0.4815, 0.2941, 0.5], ["Sr", "1a", 0.4857, 0.2852, 0.1486], ["Sr", "1a", 0.4863, 0.7937, 0.43], ["Sr", "1a", 0.4991, 0.7855, 0.7813], ["Sr", "1a", 0.9906, 0.5084, 0.2809], ["Mo", "1a", 0.4266, 0.7272, 0.0953], ["Mo", "1a", 0.5748, 0.2271, 0.8344], ["Mo", "1a", 0.9138, 0.0664, 0.3347], ["Mo", "1a", 0.9155, 0.5668, 0.5953], ["O", "1a", 0.001, 0.8996, 0.8266], ["O", "1a", 0.0043, 0.2211, 0.8363], ["O", "1a", 0.4843, 0.0722, 0.3364], ["O", "1a", 0.486, 0.5731, 0.5936], ["O", "1a", 0.4944, 0.3943, 0.3265], ["O", "1a", 0.4941, 0.1672, 0.6947], ["O", "1a", 0.4956, 0.1366, 0.9606], ["O", "1a", 0.5008, 0.8846, 0.0755], ["O", "1a", 0.5019, 0.3845, 0.8539], ["O", "1a", 0.5049, 0.6365, 0.9692], ["O", "1a", 0.5056, 0.6674, 0.235], ["O", "1a", 0.507, 0.8942, 0.6032], ["O", "1a", 0.9861, 0.4092, 0.5759], ["O", "1a", 0.9912, 0.3993, 0.1029], ["O", "1a", 0.9888, 0.9092, 0.3545], ["O", "1a", 0.9917, 0.1572, 0.4608], ["O", "1a", 0.9939, 0.6569, 0.4688], ["O", "1a", 0.9969, 0.7211, 0.0933], ["O", "1a", 0.9951, 0.1265, 0.1951], ["O", "1a", 0.9984, 0.6268, 0.7348]], "relaxed_in": "r²SCAN", "starting_structure": "a calculated one from the Alexandria database"}, "values": {"largest_longitudinal_e_C_per_m2": 0.51, "largest_longitudinal_d_pC_per_N": 6.1, "largest_shear_d_pC_per_N": 6.8, "size_of_hydrostatic_d_pC_per_N": 2.3, "largest_longitudinal_g_mV_m_per_N": 73.8, "largest_thickness_coupling_k2_percent": 2.9, "largest_shear_thickness_coupling_k2_percent": 1.6, "largest_clamped_film_e31f_C_per_m2": 0.2, "largest_harvesting_figure_GPa": 0.48, "e_C_per_m2": {"e11": -0.51, "e12": -0.01, "e13": 0.0, "e14": 0.01, "e15": 0.0, "e16": 0.0, "e21": 0.0, "e22": 0.0, "e23": 0.0, "e24": 0.0, "e25": 0.03, "e26": -0.03, "e31": 0.0, "e32": 0.0, "e33": 0.0, "e34": 0.0, "e35": 0.01, "e36": 0.03}, "d_pC_per_N": {"d11": -6.1, "d12": 2.8, "d13": 1.1, "d14": 0.3, "d15": 0.1, "d16": 0.1, "d21": 0.0, "d22": 0.0, "d23": 0.0, "d24": 0.1, "d25": 1.2, "d26": -0.5, "d31": 0.0, "d32": 0.0, "d33": 0.0, "d34": 0.1, "d35": 0.4, "d36": 0.6}}, "ground_state": {"method": "r²SCAN", "program": "dft", "energy_above_hull_meV_per_atom": 69, "magnetic_order": "none"}, "notes_on_the_results": {"notes": ["Elastic constants, with the atoms free and no field: C₁₁ = 108, C₁₂ = 39.8, C₁₃ = 38.7, C₂₂ = 68.4, C₂₃ = 46.9, C₃₃ = 105, C₄₄ = 32.1, C₅₅ = 27.4 and C₆₆ = 51.6 GPa, among others.", "The longitudinal e is largest in size along a, at −0.51 C/m². Of that, +0.10 comes from the electrons with the atoms held, and −0.61 from the atoms' shifts, to which the vibration at 785 cm⁻¹ (88% O and 12% Mo, by kinetic energy) gives −0.42.", "A plate's most nearly longitudinal thickness vibration has a coupling k² of up to 2.9%, with the plate's normal along a. Along it, the static permittivity with the cell held is 9.0, and the stiffness against stretching is 108 GPa. A shear thickness vibration's k² is up to 1.6%, with the normal along (x, y, z) = (0.83, 0.53, 0.17). Its motion is along (x, y, z) = (−0.56, 0.78, 0.29), with an e of 0.20 C/m² in size and a stiffness at zero field of 29.6 GPa. The static permittivity along that normal is 9.1.", "In a film that its substrate holds in the plane, the transverse coefficient e₃₁,f, which is the charge on its faces for a stretch in the plane, is up to 0.20 C/m² in size, with the film's normal along (x, y, z) = (−0.50, 0.74, 0.45). With that normal, e₃₁,f is +0.20 C/m² for a stretch along (x, y, z) = (0.86, 0.40, 0.31), against −0.01 for one across that. Of the +0.20, −0.07 comes from the electrons with the atoms held, and +0.27 from the atoms' shifts. The harvesting figure e₃₁,f²/ε is up to 0.48 GPa, with the normal along (x, y, z) = (−0.50, 0.69, 0.53), where the film's relative permittivity is 9.7.", "In size, the largest longitudinal d is 6.1 pC/N, along a. The largest voltage coefficient g of a plate with electrodes on its faces, which is d over the free crystal's permittivity, both along its normal, is 73.8 mV m/N, along a. The largest shear coefficient of any cut is 6.8 pC/N in size, with the field along (x, y, z) = (0.82, 0.56, 0.12), and the shear in a plane that contains the field. The hydrostatic coefficient, which is the polarisation that an equal pressure on all sides gives, is 2.3 pC/N in size."]}, "run_times": {"this_property": ["r²SCAN DFPT Γ-point phonons, permittivity and Born charges with their ground state (32 atoms, 32 k-points, further k-points of its own for the field's response): 9.4 min on 16 vCPUs (Intel Xeon Platinum 8488C).", "r²SCAN single point with Berry-phase polarisation, 13 runs (32 atoms, 54 k-points): 29 to 75 s each on 16 vCPUs, summing to 9.1 min.", "Together these used 4.9 vCPU-hours."]}}